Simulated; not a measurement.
{"formula": "Ag2RuF6", "space_group": "P4_2/mnm", "property": "refractive index and optical absorption", "method": {"name": "r²SCAN by independent particles, moved to HSE06's gap, without excitons, local fields, phonons or spin–orbit coupling", "program": "dft", "known_error": "We have no test on magnets, and in our tests on 54 other crystals with direct gaps over 1.2 eV, it missed the refractive index measured below the gap by 3% on average."}, "notes": ["The onsets share the error of HSE06's gap. In our one test on a magnet of a 4d or 5d metal HSE06's gap was about 2 eV wider than the measured one, and in 44 magnetic insulators of 3d metals it missed by 0.7 eV on average.", "Coordinates of k are in the reciprocal axes of the conventional cell.", "The remaining notes are on the crystal's structure and ground state.", "r²SCAN can choose the wrong magnetic order, or give one to a crystal that really has none."], "caution": "Some of these results are doubtful; see the notes after them.", "values": {"refractive_index_at_long_wavelengths": 1.77, "electronic_permittivity": 3.13, "refractive_index_at_589_nm": 1.84, "refractive_index_at_589_nm_by_polarisation": {"across c": 1.86, "along c": 1.81}, "birefringence_at_long_wavelengths": 0.026, "birefringence_at_589_nm": 0.044, "abbe_number": null, "onset_of_direct_absorption_at_1_per_μm_eV": 3.1, "onset_above_band_gap_eV": 0.88, "onset_of_direct_absorption_at_10_per_μm_eV": 3.19, "direct_absorption_at_589_nm_per_μm": 0, "efficiency_of_an_ideal_solar_cell_0.5_μm_thick_by_direct_absorption_percent": 4.3}, "structure": {"cell": {"a": 5.153, "c": 10.57}, "sites": [["Ag", "4e", 0, 0, 0.3356], ["Ru", "2a", 0, 0, 0], ["F", "4f", 0.2596, 0.2596, 0], ["F", "8j", 0.3202, 0.3202, 0.3627]], "relaxed_in": "r²SCAN", "starting_structure": "a calculated one from the Open Quantum Materials Database"}, "ground_state": {"method": "r²SCAN", "program": "dft", "energy_above_hull_meV_per_atom": 0, "magnetic_order": "ferromagnetic", "kind_of_order_is_decided_in_this_method": false}, "notes_on_the_results": {"notes": ["Every transition is moved up by 1.68 eV, which makes the least direct gap 2.28 eV, as in HSE06. The band gap in HSE06 is 2.22 eV, and without phonons nothing is absorbed between the two.", "The transition across r²SCAN's least direct gap, at a point near k = (0.24, 0.24, 0), is forbidden or nearly so: its Kane energy 2|p|²/m is under 0.01 eV. No transition at that point up to 3.0 eV higher has a mean Kane energy of 1 eV.", "Direct absorption that is under 1 per μm, but can still matter in a thick piece, begins at the least direct gap of 2.28 eV.", "The polarisations' onsets lie close together: their spread, from where one reaches 1 per μm to where all do, is 0.07 eV.", "Up to 9 eV, the mean ε₂, smoothed by 0.1 eV, has 5 peaks, of which the lowest in energy and the most prominent are 1.7 at 3.5 eV, 1.7 at 4.0 eV, 2.3 at 4.9 eV and 2.1 at 6.7 eV.", "The mean index rises by 0.0582 from 656 to 486 nm, for an Abbe number of 14.5, which doesn't count, since the crystal absorbs at or near those wavelengths.", "Sunlight (AM1.5G) offers 10.3 mA/cm² above the band gap of 2.22 eV, of which a film 500 nm thick on a mirror, with no reflection at its front, absorbs 2.5 by direct transitions. With only the radiative loss of a perfect absorber with that gap, a film's efficiency would be 4.3%. That is as uncertain as the absorption near the edge.", "The shift exceeds the gap that it corrects, so the strength of the absorption near the edge is uncertain. Where that absorption is strong, the index is uncertain too, even at long wavelengths. In a magnet one shift for all transitions is crude, and those within an ion's own shell, which colour many such crystals, are missing.", "The remaining notes are on the crystal's structure and ground state.", "The magnetic order is undecided, since the lowest states are too close to rank with confidence.", "The gap depends on the order: in r²SCAN and on the same k-points, another state, with opposed spins and no net moment, has a gap that is 0.09 eV wider.", "Without a U, the gap in r²SCAN of a compound with moments on an open d shell can be several times too narrow.", "The ground state leaves out spin–orbit coupling, which is strong on Ru, and can change or remove the moments, and with them the order and any gap."]}, "run_times": {"this_property": ["HSE06 single point with band energies (18 atoms, 32 k-points, bands at 2 k-points, spin-polarised): 73 s on 16 vCPUs (AMD EPYC).", "r²SCAN single point with independent-particle optics, 2 runs (18 atoms, 128 k-points, spin-polarised): 61 s (1 k-point for the optics, 34 empty bands) and 18 min (69 empty bands, k·p interpolation between the k-points) on 4 vCPUs (AMD EPYC).", "Together these used 94 vCPU-minutes."]}}